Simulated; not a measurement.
{"formula": "YAgS2", "space_group": "P3m1", "property": "Raman spectrum", "method": {"name": "harmonic modes at Γ, from force constants, Born charges and Raman tensors by perturbation theory in r²SCAN, with Placzek's formula for a powder's areas at 532 nm and 300 K, off resonance", "program": "The DFT code, with our own scripts for the modes, their symmetries and their areas", "known_error": "In our tests on 40 insulators, half of 110 measured Raman lines were met within 1.4%, and nine in ten within 7%; the line of largest area was the one that is measured strongest in 8 of 10 crystals (whose spectra we took from memory), and no efficiency was set against a measured one."}, "notes": ["Strongest means of largest area. Widths aren't calculated, and a narrow line may stand taller.", "Only a few kinds of bond are examined in naming a mode's motion, so it may also stretch others.", "Stability away from Γ wasn't calculated.", "The remaining notes are on the crystal's structure and ground state.", "r²SCAN puts Cu's and Ag's filled d levels too high, so such a compound's gap is typically 0.6 to 1.1 eV too narrow, and can close."], "caution": "Some of these results are doubtful; see the notes after them.", "values": {"lines_allowed_by_symmetry": 6, "strongest_line_cm-1": 53, "strongest_line_percent_of_area": 68, "strongest_line_efficiency_1e-9_per_cm_per_sr": 2300, "total_efficiency_1e-9_per_cm_per_sr": 3300, "lines": [{"frequency_cm-1": 53, "symmetry": "E", "area_percent_of_strongest": 100, "kinetic_energy_and_motion": "Ag 57%, Y 30%"}, {"frequency_cm-1": 133, "symmetry": "A1", "area_percent_of_strongest": 10, "kinetic_energy_and_motion": "Ag 56%, Y 31%"}, {"frequency_cm-1": 192, "symmetry": "E", "area_percent_of_strongest": 10, "kinetic_energy_and_motion": "S 72%, Y 27%; stretches Ag–S"}, {"frequency_cm-1": 225, "symmetry": "E", "area_percent_of_strongest": 7, "kinetic_energy_and_motion": "S 90%"}, {"frequency_cm-1": 247, "symmetry": "A1", "area_percent_of_strongest": 4, "kinetic_energy_and_motion": "S 70%, Y 30%"}, {"frequency_cm-1": 320, "symmetry": "A1", "area_percent_of_strongest": 16, "kinetic_energy_and_motion": "S 93%; stretches Ag–S"}], "optical_modes_by_where_symmetry_allows_them": {"Raman and infrared": "3A1 + 3E"}, "mean_electronic_permittivity": 6.2}, "structure": {"cell": {"a": 4.033, "c": 6.634}, "sites": [["Ag", "1a", 0, 0, 0], ["Y", "1b", "1/3", "2/3", 0.4217], ["S", "1a", 0, 0, 0.6283], ["S", "1c", "2/3", "1/3", 0.1869]], "relaxed_in": "r²SCAN", "starting_structure": "a calculated one from the Open Quantum Materials Database"}, "ground_state": {"method": "r²SCAN", "program": "dft", "energy_above_hull_meV_per_atom": 8, "magnetic_order": "none"}, "notes_on_the_results": {"notes": ["For the three strongest lines, the sites with at least 15% of the kinetic energy are: Ag (57%) and Y (30%) in the E line at 53 cm⁻¹; S1 (85%) in the A1 line at 320 cm⁻¹; Ag (56%) and Y (31%) in the A1 line at 133 cm⁻¹. An element's sites are numbered in the structure's order.", "With a least direct gap of only 2.71 eV in r²SCAN, the Raman strengths are rough, and in our test a gap of 1.2 eV gave ZnO the wrong strongest line. They grow fast as a gap narrows, so any error in the gap shows in them, and a laser of 2.33 eV that is near the real gap, or above it, gives other strengths, by resonance.", "Polar modes are given at their transverse frequencies, with only the Raman area that is scattered within about 15 cm⁻¹ of those. Their longitudinal and oblique waves scatter at other frequencies, up to 342 cm⁻¹, and are left out of the lines, the total and the shares.", "The remaining notes are on the crystal's structure and ground state.", "The crystal lies 8 meV per atom above another structure of this formula, one built by analogy with a form of YCuS₂, in space group Pnma."]}, "run_times": {"this_property": ["r²SCAN DFPT Γ-point phonons, permittivity and Born charges with their ground state (4 atoms, 196 k-points, further k-points of its own for the field's response): 35 s on 4 vCPUs (AMD EPYC).", "r²SCAN DFPT Raman tensors and χ⁽²⁾ with their ground state (4 atoms, 144 k-points, 600-point k-mesh for the density and further k-points of its own for the field's response): 44 s on 16 vCPUs (AMD EPYC).", "Together these used 14 vCPU-minutes."]}}